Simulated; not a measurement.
{"conductor": "Ru (hcp)", "boundary": "(10-13)[1-210] symmetric tilt boundary", "disorientation_deg": 62, "guest": "P", "series": ["The resistance that guests add to the (10-13)[1-210] symmetric tilt boundary of Ru (hcp)", "The resistance that P adds to conductors' grain boundaries"], "method": "Landauer transmission at zero bias between two semi-infinite perfect crystals, from plane-wave PAW DFT in our DFT code, in r²SCAN, PBEsol and LAK (the meta-GGA of Lebeda, Aschebrock and Kümmel), all on one structure. The junction's potential comes from a slab of 78 atoms, with about 15 Å or more of each crystal, k-points that span 38 Å or more, a Gaussian smearing of 0.1 eV and no search for lower electronic states. Each crystal's potential comes from a bulk run of its own. The plane waves fade out smoothly around 450 eV in r²SCAN, 360 eV in PBEsol and 570 eV in LAK. The conductance per area, G, is averaged over the electrons' energies at 300 K, with the atoms at rest, and is summed over 916 inequivalent k-points in r²SCAN, which the program refined. With G₁ and G₂ the perfect crystals' ballistic conductances, the specific resistance is 1/G − (1/G₁ + 1/G₂)/2, a formula that takes the arriving electrons' directions to be randomised. 1 fΩ m² is 10⁻¹⁵ Ω m². Those sizes and methods are of the cell with 4.5 guests per nm². The clean boundary has the same cutoffs, in its own repeat.", "structure_found_by": "The clean boundary is flat, ordered and at 0 K. 1,768 trials on interatomic potentials, ranked by the learned potential PET-MAD, proposed its forms. r²SCAN relaxed the best in a periodic bicrystal, whose boundaries are about 13 Å apart, and this is the lowest that ended soundly, or the simplest that ties with it. It was then set between two perfect crystals at r²SCAN's lattice, which were held at the offset of that bicrystal's grains, and r²SCAN relaxed the 18 Å between them again, in a slab with about 7 Å or more of each. At 1.5 guests per nm², a learned potential proposed the guest's sites, r²SCAN relaxed 7 of them, and the lowest sound one was taken. Each denser cell starts from that site in a smaller repeat, with no new search, so it needn't be the lowest form at its coverage, and whether it would form wasn't calculated. Every cell was relaxed as a bicrystal with guests at one of its two boundaries, whose grains could part and slide, and then between perfect crystals as the clean one was. The guests are an ordered array, and not a random one. The dilute guest had no moment over 0.1 μB, so no cell has spin.", "tests": "On 15 ordered grain boundaries in 11 conductors, 25 Å of each crystal in the slab changed the resistance by at most 0.5%. Relaxing a region about 10 Å thicker around each of those boundaries changed its resistance by at most 2%. As a second code, SIESTA with TBtrans repeated 200 of our smaller ordered boundaries in PBEsol, on the same structures and by the same formula. Of those, 95 had a guest, and 183 were drawn at random. It gave no result on 2 more. Our DFT code's whole resistance differed from SIESTA's by a median 1.3%, and by at most 20%. In seven null tests, in which the guest was the host's own atom in a shaken supercell, the resistance came within 1.5% of the clean boundary's, and our margin for a real change is twice that. Without the refined run, what the guests add in the main method moved by a median 0.2% of the clean boundary's resistance, and by at most 3%, in 51 cells of 19 cases. A null test at copper's coherent twin was then 3.6% off, so without that run the margin is 7% at a boundary that reflects under a tenth.", "lab_check": "We found no usable measurement of what a known amount of an impurity adds to a boundary's resistance. On elemental metals' clean boundaries this method missed its lab check, as in earlier studies, since real polycrystals resisted up to several times as much.", "the_dilute_site": {"about": "In r²SCAN, PBEsol and RPBE, on r²SCAN's structures, scaled to each method's lattice, at a fixed length and at 0 K. A negative energy favours the boundary over the guest's lowest site in the bulk. In 20 tests, twice the area moved such an energy by about 0.04 eV on average (3 to 6% of the mean size), and by 0.2 eV at most. The lab check above isn't of these energies.", "sort": "in place of Ru", "distance_from_the_boundary's_plane_A": 1.33, "segregation_energy_eV": {"r²SCAN": -1.11, "PBEsol": -1.08, "RPBE": -1.03}}, "by_coverage": [{"guests_per_nm2": 1.5, "guests'_spacing_along_their_rows_and_between_those_A": [8.1, 8.2], "doubts": ["Some of these results are doubtful; see the notes after them."], "results": {"r²SCAN": {"specific_resistance_fOhm_m2": 0.405, "conductance_per_fOhm_m2": 1.029, "perfect_crystal's_ballistic_conductance_per_fOhm_m2": 1.76, "percent_of_channels_reflected": 41.7, "program's_estimate_of_the_k_sum's_error_in_the_conductance_percent": 0.9}, "PBEsol": {"specific_resistance_fOhm_m2": 0.407, "conductance_per_fOhm_m2": 1.023, "perfect_crystal's_ballistic_conductance_per_fOhm_m2": 1.75, "percent_of_channels_reflected": 41.6, "program's_estimate_of_the_k_sum's_error_in_the_conductance_percent": 0.8}, "LAK": {"specific_resistance_fOhm_m2": 0.407, "conductance_per_fOhm_m2": 1.03, "perfect_crystal's_ballistic_conductance_per_fOhm_m2": 1.77, "percent_of_channels_reflected": 41.9, "program's_estimate_of_the_k_sum's_error_in_the_conductance_percent": 0.9}}, "clean_boundary's_specific_resistance_fOhm_m2": {"r²SCAN": 0.319, "PBEsol": 0.32, "LAK": 0.319}, "added_resistance_fOhm_m2": {"r²SCAN": 0.087, "PBEsol": 0.087, "LAK": 0.088}, "added_as_percent_of_the_clean": {"r²SCAN": 27, "PBEsol": 27, "LAK": 28}, "agreement": "All 3 methods with a value have it raise the resistance, by 27% to 28%.", "in_r²SCAN": {"guest's_neighbours_within_1.25_times_its_shortest_bonds_A": {"Ru": [2.4, 2.48, 2.51, 2.51, 2.62, 2.62, 2.74, 2.77, 2.77, 2.88, 2.88]}, "widening_over_the_clean_boundary_A": -0.04, "grains'_slide_from_the_start_A": 0.01, "largest_change_in_a_distance_under_3.5_A_from_the_start_A": 0.01, "guest's_Bader_charge_e": -0.34}, "notes_on_the_results": {"doubts": ["In r²SCAN and PBEsol and LAK this cell or the clean one lacks the second, refined self-consistent run, so their difference is less sure.", "In the transmission's longer slab r²SCAN leaves a force of 0.16 eV/Å on a relaxed atom."]}}, {"guests_per_nm2": 2.25, "guests'_spacing_along_their_rows_and_between_those_A": [5.4, 8.2], "doubts": ["Some of these results are doubtful; see the notes after them."], "results": {"r²SCAN": {"specific_resistance_fOhm_m2": 0.458, "conductance_per_fOhm_m2": 0.9738, "perfect_crystal's_ballistic_conductance_per_fOhm_m2": 1.76, "percent_of_channels_reflected": 44.6, "program's_estimate_of_the_k_sum's_error_in_the_conductance_percent": 0.9}, "PBEsol": {"specific_resistance_fOhm_m2": 0.458, "conductance_per_fOhm_m2": 0.971, "perfect_crystal's_ballistic_conductance_per_fOhm_m2": 1.75, "percent_of_channels_reflected": 44.4, "program's_estimate_of_the_k_sum's_error_in_the_conductance_percent": 1.0}, "LAK": {"specific_resistance_fOhm_m2": 0.461, "conductance_per_fOhm_m2": 0.9725, "perfect_crystal's_ballistic_conductance_per_fOhm_m2": 1.76, "percent_of_channels_reflected": 44.9, "program's_estimate_of_the_k_sum's_error_in_the_conductance_percent": 1.0}}, "clean_boundary's_specific_resistance_fOhm_m2": {"r²SCAN": 0.319, "PBEsol": 0.32, "LAK": 0.319}, "added_resistance_fOhm_m2": {"r²SCAN": 0.139, "PBEsol": 0.137, "LAK": 0.143}, "added_as_percent_of_the_clean": {"r²SCAN": 44, "PBEsol": 43, "LAK": 45}, "agreement": "All 3 methods with a value have it raise the resistance, by 43% to 45%.", "in_r²SCAN": {"guest's_neighbours_within_1.25_times_its_shortest_bonds_A": {"Ru": [2.36, 2.4, 2.44, 2.47, 2.47, 2.71, 2.71, 2.74, 2.81, 2.97]}, "widening_over_the_clean_boundary_A": -0.06, "grains'_slide_from_the_start_A": 0.13, "largest_change_in_a_distance_under_3.5_A_from_the_start_A": 0.42, "guest's_Bader_charge_e": -0.26}, "notes_on_the_results": {"doubts": ["In r²SCAN and PBEsol and LAK this cell or the clean one lacks the second, refined self-consistent run, so their difference is less sure.", "In the transmission's longer slab r²SCAN leaves a force of 0.16 eV/Å on a relaxed atom."]}}, {"guests_per_nm2": 4.5, "guests'_spacing_along_their_rows_and_between_those_A": [2.7, 8.2], "doubts": ["Some of these results are doubtful; see the notes after them."], "results": {"r²SCAN": {"specific_resistance_fOhm_m2": 0.641, "conductance_per_fOhm_m2": 0.8265, "perfect_crystal's_ballistic_conductance_per_fOhm_m2": 1.76, "percent_of_channels_reflected": 53.0, "program's_estimate_of_the_k_sum's_error_in_the_conductance_percent": 0.8}, "PBEsol": {"specific_resistance_fOhm_m2": 0.643, "conductance_per_fOhm_m2": 0.8226, "perfect_crystal's_ballistic_conductance_per_fOhm_m2": 1.75, "percent_of_channels_reflected": 52.9, "program's_estimate_of_the_k_sum's_error_in_the_conductance_percent": 0.8}, "LAK": {"specific_resistance_fOhm_m2": 0.642, "conductance_per_fOhm_m2": 0.8281, "perfect_crystal's_ballistic_conductance_per_fOhm_m2": 1.77, "percent_of_channels_reflected": 53.1, "program's_estimate_of_the_k_sum's_error_in_the_conductance_percent": 0.9}}, "clean_boundary's_specific_resistance_fOhm_m2": {"r²SCAN": 0.319, "PBEsol": 0.32, "LAK": 0.319}, "added_resistance_fOhm_m2": {"r²SCAN": 0.322, "PBEsol": 0.323, "LAK": 0.323}, "added_as_percent_of_the_clean": {"r²SCAN": 101, "PBEsol": 101, "LAK": 101}, "agreement": "All 3 methods with a value have it raise the resistance, by 101%.", "in_r²SCAN": {"guest's_neighbours_within_1.25_times_its_shortest_bonds_A": {"Ru": [2.38, 2.44, 2.44, 2.48, 2.54, 2.54, 2.77, 2.87, 2.87], "P": [2.7, 2.7]}, "widening_over_the_clean_boundary_A": -0.12, "grains'_slide_from_the_start_A": 0.05, "largest_change_in_a_distance_under_3.5_A_from_the_start_A": 0.08, "guest's_Bader_charge_e": -0.2}, "notes_on_the_results": {"doubts": ["In r²SCAN and PBEsol and LAK this cell or the clean one lacks the second, refined self-consistent run, so their difference is less sure.", "In the transmission's longer slab r²SCAN leaves a force of 0.16 eV/Å on a relaxed atom."]}}], "the_boundary": {"about": "In r²SCAN, for the clean boundary in the periodic bicrystal. A bond joins atoms within 3.24 Å. An atom is disturbed if its neighbours lie, as a root mean square, over a tenth of the shortest bond from their places in either grain.", "lattice_constants_A": [2.704, 2.704, 4.262], "energy_J_m2": 0.772, "excess_volume_A3_per_A2": 0.11, "repeat's_area_A2": 22.2, "the_boundary's_plane_is": "a mirror", "disturbed_atoms_per_nm2": 18.0, "net_bonds_missing_per_nm2": 4.5, "shortest_distances_A": {"bicrystal": {"Ru–Ru": 2.51}, "bulk": {"Ru–Ru": 2.64}}}, "structure_at_4.5_guests_per_nm2": {"guest's_place_among_the_atoms_between_counted_from_0": 13, "repeat_in_the_plane_A": [[2.7041, 0.0, 0.0], [-1.3521, 8.2173, 0.0]], "lower_crystal": {"fills_the_heights_below_A": 4.31, "vectors_A": [[-2.7041, 0.0, 0.0], [1.3521, -8.2173, 0.0], [-1.3521, 2.0022, 1.2147]], "atoms_A": [["Ru", 0.676, 3.33, 5.018], ["Ru", 2.028, 2.892, 7.245]]}, "atoms_between_A": [["Ru", 0.676, 7.088, 4.813], ["Ru", 0.676, 3.317, 5.031], ["Ru", 0.676, 0.885, 6.042], ["Ru", -0.676, 5.324, 6.239], ["Ru", 2.028, 2.892, 7.241], ["Ru", 0.676, 7.332, 7.418], ["Ru", 0.676, 4.884, 8.483], ["Ru", 0.676, 1.123, 8.679], ["Ru", -0.676, 6.894, 9.607], ["Ru", 2.028, 3.118, 9.88], ["Ru", 2.028, 0.6, 10.901], ["Ru", 0.676, 5.195, 11.19], ["Ru", 0.676, 2.73, 12.089], ["P", -0.674, 7.019, 12.084], ["Ru", 2.028, 0.943, 13.442], ["Ru", -0.676, 4.619, 13.473], ["Ru", -0.676, 7.106, 14.459], ["Ru", 0.676, 2.679, 14.73], ["Ru", 0.676, 5.095, 15.709], ["Ru", 2.028, 0.604, 15.984], ["Ru", 2.028, 3.075, 16.966], ["Ru", -0.676, 6.85, 17.171], ["Ru", 0.676, 1.08, 18.185], ["Ru", 0.676, 4.843, 18.37], ["Ru", 0.676, 7.289, 19.395], ["Ru", 2.028, 2.855, 19.603], ["Ru", -0.676, 5.284, 20.607], ["Ru", 0.676, 0.838, 20.814], ["Ru", 0.676, 3.277, 21.816], ["Ru", 0.676, 7.049, 22.015]], "upper_crystal": {"fills_the_heights_above_A": 22.532, "vectors_A": [[2.7041, 0.0, 0.0], [-1.3521, 8.2173, 0.0], [1.3521, -2.0022, 1.2147]], "atoms_A": [["Ru", 2.028, 2.849, 19.597], ["Ru", 0.676, 3.287, 21.824]]}}, "run_times": ["r²SCAN relaxation between two leads, in our DFT code (54 atoms): 9 s on one H200.", "r²SCAN relaxation of a bicrystal and its third vector, in our DFT code, 4 runs (88 to 132 atoms): 27 to 350 s each on 32 vCPUs (AMD EPYC, AMD EPYC 9755).", "r²SCAN relaxation between two leads, in our DFT code, 2 runs (108 to 162 atoms): 481 to 842 s each on 32 vCPUs (AMD EPYC 9755).", "r²SCAN transmission in our DFT code, 3 runs (78 to 234 atoms): 80 to 227 s each on one H100.", "PBEsol transmission in our DFT code, 3 runs (78 to 234 atoms): 48 to 195 s each on one H100.", "LAK transmission in our DFT code, 3 runs (78 to 234 atoms): 102 to 289 s each on one H100.", "r²SCAN transmission in our DFT code (78 atoms): 558 s on 32 vCPUs (Intel Xeon).", "LAK transmission in our DFT code (78 atoms): 797 s on 32 vCPUs (AMD EPYC 9755).", "r²SCAN relaxation of a bicrystal and its third vector, in our DFT code, 2 runs (44 atoms): 54 to 287 s each on 16 vCPUs (Intel Xeon).", "r²SCAN relaxation between two leads, in our DFT code (54 atoms): 22 s on one H100.", "PBEsol transmission in our DFT code (78 atoms): 1,104 s on 32 vCPUs (AMD EPYC 9755)."]}